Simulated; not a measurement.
{"formula": "HgZn2Se3", "space_group": "Cc", "property": "point defect", "of": {"defect": "V on Zn's site", "site": ["Zn", "4a", 0.0025, 0.417, 0.0037]}, "method": {"name": "r²SCAN+rVV10 supercell at one k-point, searched from several starting structures in PBEsol, corrected for its size, and set against HSE06's band edges", "program": "VASP 6.6.1, with our DFT code for the band edges and the permittivity, and pydefect 0.10.1 for the correction", "known_error": "Twenty-nine levels of Ti to Cu, nearly all in tetrahedral semiconductors, were 0.2 eV from measured ones on average, but both in gaps of over 3.5 eV were 0.8 too high; formation energies were 0.5 eV off for Schottky and Frenkel pairs, nearly all in halides, and a like calculation of neutral oxygen vacancies was 0.8 eV off."}, "notes": ["Charges from +3 to −1 were calculated, in a supercell of 48 atoms whose images lie 10.8 Å apart. There, at one mean-value k-point, away from Γ, VASP relaxed 28 defect structures with PBEsol, and then, with r²SCAN+rVV10, the best at each charge that the defect held. A relaxation stops, often at its first step in the second functional, once it is predicted to gain under 4 meV more in the first or 8 meV in the second, and that gain is counted. One that runs out of steps may have up to 50 meV left. The size correction (after Kumagai and Oba) uses a static permittivity of 12.6 to 13.4 by axis. Of two sites it is on the one that is lowest at a charge of +3, by 0.03 eV in PBEsol. Its other charges were started only there, and on another site its levels may differ.", "Only the nearest neighbours are listed, so longer bonds may be left out.", "The remaining notes are on the crystal's structure and ground state.", "Without spin–orbit coupling, a narrow gap in r²SCAN+rVV10 of a compound of Sb, Te, Hg or Tl can be too wide as well as too narrow.", "With spin–orbit coupling a gap in r²SCAN+rVV10 is usually too narrow, so it needn't be nearer the real one than the gap without."], "caution": "Some of these results are doubtful; see the notes after them.", "structure": {"cell": {"a": 7.094, "b": 12.335, "c": 7.073, "beta": 109.09}, "sites": [["Hg", "4a", 0, 0.0873, 0], ["Zn", "4a", 0.0025, 0.417, 0.0037], ["Zn", "4a", 0.0034, 0.2545, 0.5056], ["Se", "4a", 0.1055, 0.4184, 0.3698], ["Se", "4a", 0.1379, 0.2629, 0.8726], ["Se", "4a", 0.1405, 0.0947, 0.3961]], "relaxed_in": "r²SCAN+rVV10", "starting_structure": "a calculated one from the Alexandria database"}, "values": {"host_band_gap_eV": 1.44, "stable_charges": [1, 0], "further_charges_may_be_stable": true, "transition_levels": [{"charges": "+1/0", "above_valence_band_eV": 1.3, "below_conduction_band_eV": 0.14}], "formation_energy_with_fermi_level_at_valence_band_top_eV": {"+3": 0.34, "+2": 0.07, "+1": 0.05, "0": 1.35}, "formation_energy_with_fermi_level_in_mid_gap_eV": 0.77, "growth_for_these_energies": {"favours_the_defect": "most", "chemical_potentials_from_elements_at_0_K_eV": {"V": -1.78, "Zn": -1.15}, "in_equilibrium_with": ["the phases into which the crystal would decompose, in its place", "elemental Hg", "solid HgSe from the Materials Project", "solid ZnSe from the Materials Project", "solid V₃Se₄ from the Materials Project"]}, "unpaired_electrons": {"+1": 2, "0": 3}}, "ground_state": {"method": "r²SCAN+rVV10", "program": "our DFT code", "energy_above_hull_meV_per_atom": 15, "magnetic_order": "none"}, "notes_on_the_results": {"notes": ["Aligned by the mean electrostatic potential, HSE06's valence-band top lies 0.29 eV below r²SCAN+rVV10's, and its conduction-band bottom 0.28 eV above r²SCAN+rVV10's, whose gap is 0.87 eV with the supercell's settings. These values leave out spin–orbit coupling, which narrows the ground state's gap by 0.11 eV. Unless it is said below, a deep level stays put while those edges move, so its depth changes by that edge's shift.", "At a charge of +1, with two unpaired electrons and 90% of the atoms' spin on one V, it has 4 Se at 2.42 to 2.47 Å, where Zn had 4 Se at 2.44 Å. At a charge of 0, with three unpaired electrons and 90% of the atoms' spin on one V, it has 4 Se at 2.49 to 2.52 Å, where Zn had 4 Se at 2.44 Å.", "These energies put the crystal 15 meV per atom above its competing phases of other formulas, which is within the functional's error, so it is taken as level with them, which narrows the chemical potentials' range or fixes them.", "Where V has a partly filled d or f shell, its levels are less sure, since r²SCAN misplaces such a shell. At a charge of −1 a state with two unpaired electrons lay lowest in PBEsol, but had some of its charge in a band. So the one that was kept, with four unpaired electrons, may be an excited state, and that charge more stable than it seems.", "With the Fermi level at the valence-band top, the formation energy is 3.85 eV at a charge of −1. By these runs that charge is never stable, and in a larger cell the defect may not keep it."]}, "run_times": {"this_property": ["Our DFT code, r²SCAN single point, 2 runs (12 atoms): 14 s (36 k-points) and 34 s (135 k-points) on 4 vCPUs (AMD EPYC).", "Our DFT code, r²SCAN single point with band energies (12 atoms, 100 k-points, bands at 150 k-points): 22 s on 16 vCPUs (AMD EPYC).", "Our DFT code, r²SCAN single point with band energies, 2 runs (12 atoms): 22 s (4×4×4 k-mesh, bands at 4 k-points) and 26 s (100 k-points, bands at 5 k-points) on 4 vCPUs (AMD EPYC).", "Our DFT code, HSE06 single point (12 atoms, 4×4×4 k-mesh): 2.6 min on 16 vCPUs (AMD EPYC).", "Our DFT code, r²SCAN DFPT Γ-point phonons, permittivity and Born charges with their ground state (12 atoms, 100 k-points, further k-points of its own for the field's response): 3.1 min on 16 vCPUs (AMD EPYC).", "pydefect, finite-size charge corrections, 29 runs: 2 to 3 s each on 4 vCPUs, summing to 71 s.", "Its runs, timed or not, include those on the perfect crystal, and any on an element, but not those behind its hull of competing phases."]}}